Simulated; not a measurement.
{"formula": "La2AuSn8", "space_group": "P4/mmm", "property": "orbital make-up of the electronic states", "method": {"name": "r²SCAN, with Löwdin's projections of the states", "program": "our DFT code", "known_error": "In our tests on 61 crystals, our DFT code and VASP agreed within 0.05 eV on a centre and 1 point on a share nine times in ten, but another choice of orbitals often changes a share by 10 to 60% of itself, and typically moves a centre by 0.1 eV, or by 0.3 for an early metal's d and 0.7 for a metal's p."}, "notes": ["Our DFT code projects the states on free atoms' orbitals, made orthogonal by Löwdin's method, and our own script averages over energy, so counts and shares are approximate.", "A shell's centre is the mean energy of the middle 80% of its filled states, over all its element's atoms, and its marks are the means around their 10% and 90% points. Its count includes its share of the bonds, so a formally empty shell has one too.", "Energies are from the Fermi level, and states are counted down to −12 eV, or −17 for La 5d, Sn 5s and Sn 5p. A shell may have gaps between its marks, so its centre is a mean and needn't be a level. Weight in a distant band can pull a mark far out, and the centre too.", "Densities of states are of both spins, and are converged to about 5%, except beside narrow peaks and in dips. Those at the Fermi level are averaged over about 0.1 eV, so beside a steep edge they take in its tail.", "The rest of the states lies in shells that aren't named, such as most elements' outer s, or in no orbital, as between the atoms. Most metals' empty p shells aren't projected on, so their neighbours' counts and shares take in part of that weight.", "The d shell of La is wide enough to take in part of the neighbours' states, so its weight in the filled states and at the Fermi level can be too high.", "The f shell of La is empty in the free atom, so its count is mixed in from other states, and its weight in the filled states and at the Fermi level depends much on the projection.", "These states are calculated without spin–orbit coupling, which would split Au 5d and Sn 5p.", "The remaining notes are on the crystal's structure and ground state.", "r²SCAN puts grey tin, the reference for Sn, about 0.1 eV per atom too far below white tin, the metal (against the real difference in Mehl et al., arXiv:2010.07168). So a metal's formation energy can be about 0.1 eV too high for each Sn atom, as our fit to measured intermetallics also finds, with a wide scatter. That changes its energy above the hull only where elemental Sn is a competing phase."], "values": {"filled_shells": {"La 5d": {"electrons_per_atom": 2.3, "centre_eV": -2.9, "lower_mark_eV": -7.5, "upper_mark_eV": -0.5}, "La 4f": {"electrons_per_atom": 0.2, "centre_eV": -1.3, "lower_mark_eV": -4.5, "upper_mark_eV": -0.2}, "Au 5d": {"electrons_per_atom": 9.6, "centre_eV": -5.35, "lower_mark_eV": -6.7, "upper_mark_eV": -3.9}, "Sn 5s": {"electrons_per_atom": 1.6, "centre_eV": -7.01, "lower_mark_eV": -9.5, "upper_mark_eV": -2.2}, "Sn 5p": {"electrons_per_atom": 2.4, "centre_eV": -2.96, "lower_mark_eV": -7.4, "upper_mark_eV": -0.7}}, "states_at_the_fermi_level_per_eV_per_atom": 0.5, "mean_states_per_eV_per_atom_in_ranges_from_the_fermi_level": {"−1.5 to 0 eV": 0.47, "−0.3 to 0 eV": 0.45, "0 to 0.3 eV": 0.57, "0 to 1.5 eV": 0.65}, "shares_at_the_fermi_level_percent": {"Sn 5p": 58, "La 5d": 17, "Sn 5s": 13, "La 4f": 6, "Au 5d": 2, "the rest": 5}, "states_at_the_fermi_level_per_eV_per_atom_of_its_element": {"La 5d": 0.46, "La 4f": 0.16, "Au 5d": 0.13, "Sn 5s": 0.086, "Sn 5p": 0.4}}, "structure": {"cell": {"a": 4.767, "c": 13.253}, "sites": [["La", "2g", 0, 0, 0.325], ["Au", "1a", 0, 0, 0], ["Sn", "2e", 0, 0.5, 0.5], ["Sn", "2h", 0.5, 0.5, 0.3096], ["Sn", "4i", 0, 0.5, 0.1284]], "relaxed_in": "r²SCAN", "starting_structure": "a calculated one from the Alexandria database"}, "ground_state": {"method": "r²SCAN", "program": "our DFT code", "energy_above_hull_meV_per_atom": 122, "magnetic_order": "none"}, "notes_on_the_results": {"notes": ["Within 1.5 eV of the Fermi level the density of states, per eV and atom and averaged over about 0.1 eV, is highest (0.92) at +1.40 eV. Within 1.5 eV of the Fermi level it is lowest (0.38) at −0.85 eV."]}, "run_times": {"this_property": ["Our DFT code, r²SCAN single point with density of states (11 atoms, 192 k-points, 980-point k-mesh for the density of states): 54 s on 16 vCPUs (Intel Xeon)."]}}